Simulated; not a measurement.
{"formula": "Sc4Hf3ZrN8", "space_group": "R-3m", "property": "Bader charges", "method": {"name": "r²SCAN, with Bader's analysis of the density", "program": "our DFT code", "known_error": "In our tests on over 100 crystals, our DFT code's and VASP's mean charges of an element differed by 0.01 e in the median, and by about 0.3 e at most, in perchlorates, where our DFT code's match a calculation with all the electrons."}, "notes": ["A Bader charge is not an oxidation state: in a salt it's usually smaller, and in an alloy it also counts how the atoms share the space.", "Our own script averages the atoms' charges, and gives any maximum of the density on a bond between two like atoms of a non-metal or metalloid to those atoms.", "Electrons between the atoms, as in an electride, count as an atom's unless the density has a maximum there.", "The values leave out spin–orbit coupling."], "structure": {"cell": {"a": 6.388, "c": 15.654}, "sites": [["Sc", "3a", 0, 0, 0], ["Sc", "9e", 0.5, 0, 0], ["Hf", "9d", 0.5, 0, 0.5], ["Zr", "3b", 0, 0, 0.5], ["N", "6c", 0, 0, 0.2483], ["N", "18h", 0.1651, 0.8349, 0.0844]], "relaxed_in": "r²SCAN", "starting_structure": "a calculated one from the Alexandria database"}, "values": {"mean_charges_e": {"Sc": 1.78, "Hf": 2.16, "Zr": 2.06, "N": -1.96}, "mean_basin_volumes_Å3": {"Sc": 8.9, "Hf": 10.8, "Zr": 11.1, "N": 13.1}}, "ground_state": {"method": "r²SCAN", "program": "our DFT code", "energy_above_hull_meV_per_atom": 9, "magnetic_order": "none"}, "run_times": {"this_property": ["Our DFT code, r²SCAN single point with Bader charges (16 atoms, 11×11×11 k-mesh): 23 s on 16 vCPUs (AMD EPYC)."]}}